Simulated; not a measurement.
{"formula": "CrPSe3", "space_group": "P2_1/m", "property": "electric field gradients and quadrupole couplings", "method": {"name": "r²SCAN+rVV10", "program": "dft", "known_error": "In our tests on 74 crystals, none a known magnet or with a U, 83 quadrupole couplings lay typically 10% from the measured ones, but small ones can be far off, and in four salts with nearly degenerate d orbitals Fe's Mössbauer splittings were mostly 1.6 to 3 times too large."}, "notes": ["The gradients are for atoms at rest. Vzz is the tensor's principal value of largest size. A coupling is the size of eQVzz/h, for the isotope's tabulated quadrupole moment Q (Stone, IAEA, INDC(NDS)-0833, 2021). A site's number counts its element's sites in the structure's order.", "The gradients are those of the magnetic state, whose order, uneven filling of the orbitals or slight distortion can give a site a gradient or an asymmetry that the structure's symmetry forbids. Where it makes a site's atoms differ, the largest is given. An NQR line leaves out the hyperfine field of that order, which would split it.", "The remaining notes are on the crystal's structure and ground state.", "Without a U, the gap in r²SCAN+rVV10 of a compound with moments on an open d shell can be several times too narrow.", "r²SCAN+rVV10 can choose the wrong magnetic order, or give one to a crystal that really has none."], "caution": "Some of these results are doubtful; see the notes after them.", "structure": {"cell": {"a": 6.174, "b": 11.258, "c": 6.991, "beta": 112.96}, "sites": [["Cr", "4f", 0.2444, 0.0841, 0.4721], ["P", "2e", 0.6266, 0.25, 0.2246], ["P", "2e", 0.7849, 0.25, 0.5721], ["Se", "2e", 0.0032, 0.25, 0.2186], ["Se", "2e", 0.4976, 0.25, 0.6914], ["Se", "4f", 0.0199, 0.0936, 0.7123], ["Se", "4f", 0.4761, 0.0445, 0.2539]], "relaxed_in": "r²SCAN+rVV10", "starting_structure": "a calculated one from the Materials Project"}, "values": {"sites": {"Cr": {"Vzz_1e21_V_per_m2": 1.29, "asymmetry": 0.81, "Vzz_axis": "towards a neighbouring Se", "isotope": "53Cr", "quadrupole_coupling_size_MHz": 4.67, "highest_NQR_line_MHz": 2.58}, "P1": {"Vzz_1e21_V_per_m2": -5.12, "asymmetry": 0.08}, "P2": {"Vzz_1e21_V_per_m2": -2.61, "asymmetry": 0.13}, "Se1": {"Vzz_1e21_V_per_m2": 33.0, "asymmetry": 0.3}, "Se2": {"Vzz_1e21_V_per_m2": 38.3, "asymmetry": 0.25}, "Se3": {"Vzz_1e21_V_per_m2": 42.1, "asymmetry": 0.21}, "Se4": {"Vzz_1e21_V_per_m2": 17.9, "asymmetry": 0.56}}}, "ground_state": {"method": "r²SCAN+rVV10", "program": "dft", "energy_above_hull_meV_per_atom": 26, "magnetic_order": "ferromagnetic", "kind_of_order_is_decided_in_this_method": false}, "notes_on_the_results": {"notes": ["By Löwdin's projections, Cr's d orbitals hold 4.77 electrons, and dxy + dx²−y² − (dxz + dyz)/2 − dz² is +0.03, with z along the axis of Vzz. These counts move charge from anions to cations, so they compare only between sites with like neighbours, and to about 0.03 electron. A positive imbalance makes Vzz more positive, but uneven p orbitals, which aren't counted, often outweigh it.", "Where the asymmetry is near 1, Vzz's sign and axis say little.", "The remaining notes are on the crystal's structure and ground state.", "The crystal's relaxation began in space group C2/m with 10 atoms in the primitive cell, and didn't keep that symmetry.", "The magnetic order is undecided, since an order that lay near or below parallel spins in rougher runs has no final run on this structure.", "The gap depends on the magnetic order: on the k-points of the final runs in r²SCAN+rVV10, an order with opposed spins at +18.7 meV per Cr has a gap about 0.5 eV wider than the given order's."]}, "run_times": {"this_property": ["r²SCAN+rVV10 single point with electric field gradients (40 atoms, 128 k-points, spin-polarised): 6.0 min on 16 vCPUs (AMD EPYC).", "r²SCAN+rVV10 single point (40 atoms, 128 k-points, spin-polarised): 9.7 min on 16 vCPUs (AMD EPYC).", "Together these used 4.2 vCPU-hours."]}}